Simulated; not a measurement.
{"formula": "La2Rh3IrGe4", "space_group": "P-4m2", "property": "Mössbauer parameters", "of": {"nucleus": "193Ir"}, "method": {"name": "r²SCAN", "program": "dft", "known_error": "These runs use's own PAW data, which differ from the ground state's."}, "notes": ["Spin–orbit coupling is left out, which can move the gradients at and beside Ir. In our tests it moved some heavy elements' by next to nothing, and Bi's in Bi₂Se₃ by over half."], "values": {"sites": {"Ir": {"isomer_shift_mm_per_s": -0.45, "quadrupole_splitting_mm_per_s": -1.03, "Vzz_1e21_V_per_m2": -6.71, "asymmetry": 0, "Vzz_axis": "along c"}}}, "structure": {"cell": {"a": 4.191, "c": 10.647}, "sites": [["La", "2g", 0, 0.5, 0.2512], ["Rh", "1a", 0, 0, 0], ["Rh", "1b", 0.5, 0.5, 0], ["Rh", "1c", 0.5, 0.5, 0.5], ["Ir", "1d", 0, 0, 0.5], ["Ge", "2g", 0, 0.5, 0.6226], ["Ge", "2g", 0, 0.5, 0.879]], "relaxed_in": "r²SCAN", "starting_structure": "a calculated one from the Materials Project"}, "ground_state": {"method": "r²SCAN", "program": "dft", "energy_above_hull_meV_per_atom": 0, "magnetic_order": "none"}, "notes_on_the_results": {"notes": ["The parameters are for atoms at rest. Velocities are for the γ ray of 73 keV. The splitting has the sign of eQVzz, for the ground level's tabulated quadrupole moment Q of +751 mb (Stone, IAEA, INDC(NDS)-0833, 2021).", "By Löwdin's projections in the DFT code, Ir's d orbitals hold 8.05 electrons, and dxy + dx²−y² − (dxz + dyz)/2 − dz² is −0.11, with z along the axis of Vzz. These counts move charge from anions to cations, so they compare only between sites with like neighbours, and to about 0.03 electron. A positive imbalance makes Vzz more positive, but uneven p orbitals, which aren't counted, often outweigh it.", "The isomer shift is against Ir metal, from the density at the nucleus by a straight line that is fitted to the measured shifts of 7 sites. So few sites make the known error itself unsure, and five of them are complex ions, which we calculated in salts of our own choice."]}, "run_times": {"this_property": ["r²SCAN single point with electric field gradients (10 atoms, 2,250 k-points): 1.8 min on 4 vCPUs (Intel Xeon).", "r²SCAN single point with electric field gradients on a coarser k-mesh as a check (10 atoms, 968 k-points): 94 s on 4 vCPUs (Intel Xeon).", "r²SCAN single point (10 atoms, 486 k-points): 52 s on 4 vCPUs (AMD EPYC).", "Together these used 17 vCPU-minutes."]}}